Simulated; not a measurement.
{"formula": "LaVF5", "space_group": "C2/c", "property": "infrared spectrum", "method": {"name": "r²SCAN+U (U = 1 eV on V), from the harmonic vibrations at Γ and the Born charges, with those charges from Berry phases, and with the electronic permittivity in HSE06", "program": "dft", "known_error": "In our tests of r²SCAN on 200 measured infrared and Raman lines of 41 crystals, half of the frequencies were within 1.6% and nine in ten within 7%, soft ones worst, but no intensity was compared with a measurement; none of those tests was on a magnet."}, "notes": ["In our tests HSE06's electronic permittivity was 5% below the measured one in MnO, and 7 to 25% below PBEsol+U's in four oxides.", "By symmetry, the optical modes are 8Ag + 10Bg, seen in Raman spectra alone; and 10Au + 11Bu, seen in infrared spectra alone.", "Only a few kinds of bond are examined in naming a mode's motion, so it may also stretch others.", "The lines are at their harmonic, transverse frequencies. Stability away from Γ wasn't calculated. Intensities are areas, averaged over directions and for a mole of the formula as it's written. A relative one has the largest as 100, and is null where symmetry forbids the line. Brackets give the direction of the field that is absorbed. Only the main shares of the kinetic energy are given.", "The remaining notes are on the crystal's structure and ground state.", "In our tests on five chlorides and bromides, the gap in r²SCAN with a U was up to 1.5 eV too narrow. We have tested no fluoride, whose gap may be several eV too narrow.", "r²SCAN+U can choose the wrong magnetic order, or give one to a crystal that really has none."], "caution": "The crystal's structure or ground state is in some doubt; see the notes after the results.", "values": {"infrared_active_lines": 21, "strongest_line_cm-1": 446, "its_intensity_km_per_mol": 739, "total_intensity_km_per_mol": 2039, "highest_polar_longitudinal_frequency_cm-1": 591, "lines": [{"frequency_cm-1": 37, "symmetry": "Bg", "relative_intensity": null, "raman_active": true, "kinetic_energy": "F 99%"}, {"frequency_cm-1": 52, "symmetry": "Bg", "relative_intensity": null, "raman_active": true, "kinetic_energy": "F 99%"}, {"frequency_cm-1": 59, "symmetry": "Ag", "relative_intensity": null, "raman_active": true, "kinetic_energy": "F 99%"}, {"frequency_cm-1": 89, "symmetry": "Bu (⊥ b)", "relative_intensity": 9, "raman_active": false, "kinetic_energy": "F 53%, La 34%"}, {"frequency_cm-1": 103, "symmetry": "Ag", "relative_intensity": null, "raman_active": true, "kinetic_energy": "La 68%, F 32%"}, {"frequency_cm-1": 109, "symmetry": "Au (∥ b)", "relative_intensity": 3, "raman_active": false, "kinetic_energy": "F 88%"}, {"frequency_cm-1": 109, "symmetry": "Bu (⊥ b)", "relative_intensity": 0, "raman_active": false, "kinetic_energy": "F 87%"}, {"frequency_cm-1": 116, "symmetry": "Ag", "relative_intensity": null, "raman_active": true, "kinetic_energy": "F 79%, La 21%"}, {"frequency_cm-1": 125, "symmetry": "Au (∥ b)", "relative_intensity": 6, "raman_active": false, "kinetic_energy": "F 89%"}, {"frequency_cm-1": 133, "symmetry": "Bg", "relative_intensity": null, "raman_active": true, "kinetic_energy": "La 89%"}, {"frequency_cm-1": 160, "symmetry": "Ag", "relative_intensity": null, "raman_active": true, "kinetic_energy": "F 97%"}, {"frequency_cm-1": 163, "symmetry": "Bg", "relative_intensity": null, "raman_active": true, "kinetic_energy": "F 65%, La 35%"}, {"frequency_cm-1": 163, "symmetry": "Bu (⊥ b)", "relative_intensity": 2, "raman_active": false, "kinetic_energy": "F 75%, V 17%"}, {"frequency_cm-1": 173, "symmetry": "Bu (⊥ b)", "relative_intensity": 1, "raman_active": false, "kinetic_energy": "F 66%, V 27%"}, {"frequency_cm-1": 175, "symmetry": "Au (∥ b)", "relative_intensity": 0, "raman_active": false, "kinetic_energy": "F 85%"}, {"frequency_cm-1": 181, "symmetry": "Bu (⊥ b)", "relative_intensity": 9, "raman_active": false, "kinetic_energy": "F 79%, La 18%"}, {"frequency_cm-1": 194, "symmetry": "Bg", "relative_intensity": null, "raman_active": true, "kinetic_energy": "F 66%, La 34%"}, {"frequency_cm-1": 199, "symmetry": "Bg", "relative_intensity": null, "raman_active": true, "kinetic_energy": "F 71%, La 29%"}, {"frequency_cm-1": 213, "symmetry": "Bu (⊥ b)", "relative_intensity": 4, "raman_active": false, "kinetic_energy": "F 63%, V 32%"}, {"frequency_cm-1": 230, "symmetry": "Au (∥ b)", "relative_intensity": 5, "raman_active": false, "kinetic_energy": "V 52%, F 27%, La 22%"}, {"frequency_cm-1": 242, "symmetry": "Ag", "relative_intensity": null, "raman_active": true, "kinetic_energy": "F 100%"}, {"frequency_cm-1": 252, "symmetry": "Bg", "relative_intensity": null, "raman_active": true, "kinetic_energy": "F 95%"}, {"frequency_cm-1": 257, "symmetry": "Au (∥ b)", "relative_intensity": 3, "raman_active": false, "kinetic_energy": "F 52%, V 43%"}, {"frequency_cm-1": 262, "symmetry": "Au (∥ b)", "relative_intensity": 0, "raman_active": false, "kinetic_energy": "F 63%, V 36%"}, {"frequency_cm-1": 267, "symmetry": "Bu (⊥ b)", "relative_intensity": 33, "raman_active": false, "kinetic_energy": "F 69%, V 24%"}, {"frequency_cm-1": 283, "symmetry": "Bu (⊥ b)", "relative_intensity": 1, "raman_active": false, "kinetic_energy": "V 58%, F 23%, La 19%"}, {"frequency_cm-1": 289, "symmetry": "Au (∥ b)", "relative_intensity": 5, "raman_active": false, "kinetic_energy": "F 51%, V 43%"}, {"frequency_cm-1": 302, "symmetry": "Ag", "relative_intensity": null, "raman_active": true, "kinetic_energy": "F 93%"}, {"frequency_cm-1": 357, "symmetry": "Au (∥ b)", "relative_intensity": 35, "raman_active": false, "kinetic_energy": "V 55%, F 45%", "motion": "stretches V–F"}, {"frequency_cm-1": 373, "symmetry": "Bu (⊥ b)", "relative_intensity": 14, "raman_active": false, "kinetic_energy": "F 67%, V 32%", "motion": "stretches V–F"}, {"frequency_cm-1": 378, "symmetry": "Bg", "relative_intensity": null, "raman_active": true, "kinetic_energy": "F 100%", "motion": "stretches V–F"}, {"frequency_cm-1": 391, "symmetry": "Au (∥ b)", "relative_intensity": 21, "raman_active": false, "kinetic_energy": "F 81%, V 19%", "motion": "stretches V–F"}, {"frequency_cm-1": 396, "symmetry": "Ag", "relative_intensity": null, "raman_active": true, "kinetic_energy": "F 100%", "motion": "stretches V–F"}, {"frequency_cm-1": 418, "symmetry": "Bg", "relative_intensity": null, "raman_active": true, "kinetic_energy": "F 97%", "motion": "stretches V–F"}, {"frequency_cm-1": 436, "symmetry": "Bu (⊥ b)", "relative_intensity": 22, "raman_active": false, "kinetic_energy": "F 75%, V 25%", "motion": "stretches V–F"}, {"frequency_cm-1": 446, "symmetry": "Bu (⊥ b)", "relative_intensity": 100, "raman_active": false, "kinetic_energy": "F 75%, V 22%", "motion": "stretches V–F"}, {"frequency_cm-1": 501, "symmetry": "Bg", "relative_intensity": null, "raman_active": true, "kinetic_energy": "F 96%", "motion": "stretches V–F"}, {"frequency_cm-1": 510, "symmetry": "Au (∥ b)", "relative_intensity": 2, "raman_active": false, "kinetic_energy": "F 85%, V 15%", "motion": "stretches V–F"}, {"frequency_cm-1": 511, "symmetry": "Ag", "relative_intensity": null, "raman_active": true, "kinetic_energy": "F 100%", "motion": "stretches V–F"}]}, "structure": {"cell": {"a": 9.493, "b": 6.835, "c": 8.022, "beta": 115}, "sites": [["La", "4e", 0, 0.4455, 0.25], ["V", "4a", 0, 0, 0], ["F", "4e", 0, 0.091, 0.25], ["F", "8f", 0.0086, 0.3053, 0.969], ["F", "8f", 0.2371, 0.0226, 0.6209]], "relaxed_in": "r²SCAN+U (U = 1 eV on V)", "starting_structure": "a calculated one from the Alexandria database"}, "ground_state": {"method": "r²SCAN+U", "program": "dft", "energy_above_hull_meV_per_atom": 103, "magnetic_order": "ferromagnetic", "kind_of_order_is_decided_in_this_method": false}, "notes_on_the_results": {"notes": ["The Born charges, as means over directions and each element's atoms, are 3.91 for La, 2.12 for V and −1.21 for F. A line's dipole needn't follow from the mean Born charges, since their principal values run from −2.41 to −0.52 for F.", "The remaining notes are on the crystal's structure and ground state.", "The magnetic order is undecided, since the lowest states are too close to rank with confidence."]}, "run_times": {"this_property": ["r²SCAN+U finite-difference Γ-point phonons with their ground state (14 atoms, 75 k-points, spin-polarised): 4.5 min on 16 vCPUs (Intel Xeon).", "r²SCAN+U single point with Berry-phase polarisation, 22 runs (14 atoms, 100 k-points, spin-polarised): 4 to 46 s each on 16 vCPUs, summing to 9.3 min.", "HSE06 single point (14 atoms, 18 k-points, spin-polarised): 10 s on 16 vCPUs (AMD EPYC).", "HSE06 DFPT permittivity and Born charges with their ground state (14 atoms, 18 k-points, further k-points of its own for the field's response, spin-polarised): 5.2 min on 32 vCPUs (Intel Xeon).", "Together these used 6.5 vCPU-hours."]}}